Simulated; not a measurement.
{"material": "amorphous Si₄₈N₄₀C₁₂ at 2.466 g/cm³", "family": "covalent amorphous films", "design": {"base": "Si", "second": "N", "second_percent": 40, "third": "C", "third_percent": 12, "fourth": null, "fourth_percent": 0, "packing": 86}, "nominal_atomic_percent": {"C": 12.0, "N": 40.0, "Si": 48.0}, "method": "One cell of this glass, which learned potentials quenched from the melt and DFT then relaxed. One cell's values scatter about the glass's. Springs hindered gas molecules from forming while it was hot, and where there is Si they also hinder any O from bonding to C or H. The density is an input. So fast a quench leaves far more dangling bonds than a real film has, and the composition may really crystallise or unmix. VASP then calculated the cells in r²SCAN+rVV10 at one k-point, without spin. A cell counts as relaxed if no force is over 0.15 eV/Å. A learned potential proposes how the ions follow a strain or a field, and directions in which it slides are pinned. That can leave one cell's modulus a fifth too high. The moduli are Voigt's averages, an upper bound. Neighbours are counted within 0.4 Å of the sum of their covalent radii but not across four-membered rings, and their means are over the atoms other than hydrogen. The mean bond length averages each kind of bond's median, and leaves out bonds to hydrogen. The formation energy is from the elements' crystals and molecules, whose runs had their own cutoff and k-meshes, with no correction. The electrons' responses are plain r²SCAN's. The spectrum is of independent electrons on a finer mesh, with the empty bands raised by HSE06's shift. The index is at 633 nm, from ε∞ in a finite field, with that spectrum's dispersion. A defect's absorption can pull a cell's index below √ε∞.", "check_against_measurements": {"summary": "Against measurements on deposited films, at their measured densities, this method's mean error, and its root-mean-square error in a change, were: Young's modulus 15% high and 31% (9 cases, and 4 with no value); index 31% high and 76% (10 cases, and 7 with no value); dielectric constant κ 4% low and 23% (13 cases, and 1 with no value). Over amorphous materials of all sorts, they were 1% high and 2% for 50 bond lengths, and 1% high and 13% for 53 coordination numbers. The index did no better than predicting no change. No formation energy or thermal conductivity was compared.", "properties": {"Young's modulus": {"bar": "missed, with an error in a change of 31%, against a bar of 22% and 143% for predicting no change", "least_change_taken_as_resolved": "37%"}, "dielectric constant κ": {"bar": "missed, with an error in a change of 23%, against a bar of 15% and 40% for predicting no change", "least_change_taken_as_resolved": "27%"}, "mean bond length": {"bar": "missed, with an error in a change of 2.7% among films, against a bar of 2% and 22% for predicting no change", "least_change_taken_as_resolved": "4%"}, "mean coordination number": {"bar": "missed, with an error in a change of 13% (15% among films), against a bar of 10% and 69% for predicting no change", "least_change_taken_as_resolved": "17%"}}, "failed": {"refractive index": "an error in a change of 76%, against a bar of 3.5% and 18% for predicting no change"}}, "atoms_in_the_cell": {"C": 12, "N": 40, "Si": 48}, "density_g_per_cm3": 2.466, "youngs_modulus_gpa": 184.376, "mean_coordination": 3.48, "mean_bond_length_angstrom": 1.842, "formation_energy_ev_per_atom": -0.584, "pressure_gpa": -9.734, "static_dielectric_constant": 9.311, "refractive_index": 2.411, "bulk_modulus_gpa": 90.568, "shear_modulus_gpa": 79.424, "electronic_dielectric_constant": 5.119, "hse06_gap_between_levels_at_gamma_ev": 1.585, "failures": [], "structure_from_the_learned_potential": {"cubic_cell_side_angstrom": 11.139, "positions_angstrom": {"C": [[4.389, 1.672, 1.507], [10.448, 6.749, 9.866], [0.923, 0.452, 10.789], [1.063, 1.169, 2.52], [5.424, 6.623, 7.105], [6.891, 1.334, 8.31], [10.039, 7.193, 2.281], [8.583, 5.912, 7.568], [1.313, 5.667, 5.971], [7.986, 8.138, 5.469], [3.222, 10.092, 1.224], [0.134, 5.026, 1.098]], "N": [[10.887, 9.684, 8.917], [2.324, 8.022, 5.519], [2.776, 3.912, 2.382], [9.958, 1.151, 8.841], [4.145, 2.445, 4.31], [3.994, 5.365, 4.584], [0.693, 2.722, 5.425], [8.017, 9.93, 2.497], [4.94, 0.85, 6.025], [6.421, 11.04, 0.302], [10.278, 4.02, 7.978], [6.765, 4.36, 8.838], [8.051, 3.203, 6.262], [9.108, 4.267, 10.372], [9.558, 2.014, 4.023], [7.817, 8.42, 0.582], [0.714, 10.349, 6.141], [9.977, 2.369, 1.242], [1.757, 7.78, 8.386], [5.712, 4.159, 2.488], [5.461, 10.936, 3.224], [9.575, 10.851, 0.275], [8.929, 10.199, 7.226], [7.659, 0.146, 5.037], [1.113, 9.32, 3.352], [0.495, 3.101, 10.089], [2.923, 10.791, 4.272], [3.003, 2.453, 7.098], [6.662, 2.775, 0.046], [6.583, 7.388, 9.259], [7.007, 5.648, 0.36], [6.089, 9.704, 7.24], [8.519, 4.377, 2.476], [7.302, 1.705, 2.567], [1.148, 7.895, 0.869], [7.199, 6.862, 2.959], [1.755, 6.481, 3.135], [10.694, 7.937, 7.074], [5.428, 3.749, 6.495], [0.079, 4.269, 3.564]], "Si": [[11.02, 6.741, 0.424], [0.076, 8.007, 8.882], [1.769, 9.63, 5.015], [7.377, 4.165, 10.467], [10.546, 11.016, 9.916], [1.428, 2.205, 6.883], [5.45, 8.21, 8.002], [8.715, 0.757, 7.705], [9.27, 4.391, 6.582], [0.735, 7.847, 2.589], [6.172, 1.32, 10.25], [7.966, 10.224, 0.757], [7.084, 6.721, 4.692], [2.07, 10.663, 2.761], [5.975, 2.575, 1.684], [2.457, 6.382, 4.741], [5.436, 0.209, 7.539], [9.693, 5.307, 9.049], [6.755, 3.161, 7.51], [4.301, 2.497, 6.046], [7.143, 7.208, 10.816], [7.162, 0.077, 3.373], [8.634, 1.61, 5.542], [2.558, 10.643, 10.623], [6.769, 5.996, 8.161], [10.477, 3.655, 0.133], [1.393, 4.912, 2.464], [4.188, 3.976, 3.452], [0.14, 2.288, 3.862], [7.616, 9.822, 6.138], [2.802, 8.355, 0.449], [1.332, 7.263, 6.743], [4.899, 11.081, 1.506], [10.97, 2.574, 8.586], [5.232, 5.392, 5.844], [7.016, 5.285, 2.129], [2.699, 2.341, 1.568], [1.863, 2.078, 10.521], [0.174, 4.45, 5.383], [8.781, 2.594, 2.556], [8.319, 8.142, 2.291], [3.92, 1.091, 9.434], [4.376, 0.604, 4.388], [10.89, 0.845, 1.096], [10.656, 9.795, 7.149], [3.116, 8.523, 9.203], [10.021, 5.274, 2.49], [9.084, 7.367, 6.636]]}}, "structure_relaxed_by_dft": {"cubic_cell_side_angstrom": 11.139, "positions_angstrom": {"C": [[4.39, 1.688, 1.504], [10.386, 6.758, 9.88], [0.915, 0.469, 10.801], [1.049, 1.175, 2.526], [5.444, 6.614, 7.094], [6.876, 1.33, 8.306], [10.026, 7.191, 2.266], [8.618, 5.889, 7.523], [1.295, 5.678, 5.971], [8.024, 8.114, 5.468], [3.203, 10.109, 1.238], [0.119, 5.027, 1.105]], "N": [[10.892, 9.69, 8.939], [2.314, 8.039, 5.537], [2.769, 3.914, 2.368], [9.954, 1.137, 8.837], [4.141, 2.462, 4.311], [3.978, 5.369, 4.578], [0.697, 2.707, 5.436], [8.006, 9.935, 2.5], [4.953, 0.86, 6.005], [6.417, 11.053, 0.311], [10.253, 3.965, 7.977], [6.795, 4.366, 8.823], [8.041, 3.179, 6.247], [9.109, 4.246, 10.364], [9.56, 2.014, 4.026], [7.84, 8.438, 0.575], [0.716, 10.38, 6.163], [9.966, 2.377, 1.253], [1.746, 7.777, 8.415], [5.707, 4.174, 2.475], [5.457, 10.941, 3.224], [9.578, 10.872, 0.294], [8.935, 10.213, 7.224], [7.668, 0.137, 5.035], [1.099, 9.324, 3.376], [0.49, 3.09, 10.089], [2.912, 10.808, 4.278], [3.009, 2.43, 7.11], [6.657, 2.778, 0.041], [6.672, 7.391, 9.217], [7.037, 5.655, 0.347], [6.116, 9.691, 7.203], [8.512, 4.376, 2.48], [7.298, 1.713, 2.574], [1.115, 7.912, 0.876], [7.199, 6.866, 2.953], [1.746, 6.488, 3.135], [10.708, 7.96, 7.095], [5.422, 3.75, 6.496], [0.081, 4.255, 3.574]], "Si": [[10.971, 6.748, 0.452], [0.054, 8.013, 8.913], [1.764, 9.651, 5.033], [7.381, 4.169, 10.465], [10.545, 11.021, 9.934], [1.434, 2.171, 6.88], [5.516, 8.191, 7.977], [8.692, 0.765, 7.712], [9.277, 4.356, 6.573], [0.716, 7.852, 2.603], [6.164, 1.316, 10.26], [7.957, 10.235, 0.762], [7.079, 6.73, 4.691], [2.048, 10.677, 2.765], [5.966, 2.578, 1.689], [2.443, 6.392, 4.741], [5.447, 0.193, 7.509], [9.702, 5.278, 9.035], [6.754, 3.152, 7.51], [4.298, 2.497, 6.041], [7.263, 7.203, 10.77], [7.155, 0.086, 3.372], [8.634, 1.596, 5.524], [2.532, 10.662, 10.652], [6.819, 5.987, 8.127], [10.472, 3.653, 0.141], [1.387, 4.915, 2.454], [4.182, 3.983, 3.435], [0.147, 2.268, 3.867], [7.638, 9.809, 6.122], [2.742, 8.389, 0.456], [1.328, 7.267, 6.763], [4.887, 11.098, 1.517], [10.978, 2.542, 8.581], [5.208, 5.38, 5.843], [7.019, 5.289, 2.116], [2.696, 2.334, 1.561], [1.865, 2.095, 10.519], [0.181, 4.442, 5.384], [8.777, 2.596, 2.561], [8.321, 8.152, 2.287], [3.93, 1.005, 9.404], [4.371, 0.625, 4.372], [10.885, 0.862, 1.115], [10.662, 9.821, 7.176], [3.116, 8.51, 9.22], [10.02, 5.259, 2.509], [9.13, 7.359, 6.631]]}}, "run_times": ["melt and quenches on learned NEPs in LAMMPS, and an anneal on PET-MAD-S 1.6, 6 runs (100 atoms): 4,615 to 4,974 s each on 4 vCPUs (AMD EPYC).", "r²SCAN+rVV10 relaxation in VASP, 6 runs (100 atoms): 380 to 2,039 s each on 16 vCPUs (AMD EPYC, Intel Xeon).", "r²SCAN response to a field in VASP, 4 runs (100 atoms): 672 to 1,537 s each on 16 vCPUs (AMD EPYC, Intel Xeon).", "r²SCAN response to a field in VASP (again, by damped steps, as the Born charges had missed their sum rule), 4 runs (100 atoms): 1,068 to 4,742 s each on 16 vCPUs (AMD EPYC, Intel Xeon).", "r²SCAN+rVV10 force constants in VASP, 4 runs (100 atoms): 480 to 621 s each on 16 vCPUs (AMD EPYC, Intel Xeon).", "r²SCAN+rVV10 elastic constants in VASP, 6 runs (100 atoms): 694 to 1,413 s each on 16 vCPUs (AMD EPYC, Intel Xeon).", "HSE06 levels in VASP, 4 runs (100 atoms): 102 to 107 s each on 16 vCPUs (AMD EPYC, Intel Xeon).", "r²SCAN optical spectrum in VASP, 4 runs (100 atoms): 254 to 529 s each on 16 vCPUs (AMD EPYC, Intel Xeon)."]}